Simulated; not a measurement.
{"formula": "Li2IrO3", "space_group": "C2/m", "property": "the optical frequencies, with the atoms that move in each", "method": {"name": "lattice dynamics at Γ, starting from the crystal as relaxed in RPBE", "program": "our DFT code", "run_in": "RPBE", "as_run": ["Our DFT code calculated the vibrations at Γ by perturbation theory in RPBE, for the relaxed crystal."], "in_general": "The harmonic frequencies at the zone centre of the primitive cell are calculated in the ground state's own method and magnetic order, for a metal or an insulator. They leave out the longitudinal shift, anharmonicity and the rest of the zone, so they can't show that a crystal is stable. Against 15 or more crystals' measurements, r²SCAN's and HSE06's highest frequency was typically 2 or 3% off, more if soft. Our DFT code gives the force constants, or VASP the forces on displaced atoms, from which our own scripts take them. The scripts impose the crystal's symmetry and the acoustic sum rule, and find the modes."}, "notes": ["Our DFT code calculated the vibrations at Γ by perturbation theory in RPBE, for the relaxed crystal."], "caution": "Some of these results are doubtful; see the notes after them.", "values": {"lowest_optical_vibration_at_Γ_in_cm⁻¹": -41, "highest_vibration_at_Γ_without_the_longitudinal_shift_in_cm⁻¹": 634}, "structure": {"cell": {"a": 5.392, "b": 8.573, "c": 5.306, "beta": 110.81}, "sites": [["Li", "2a", 0, 0, 0], ["Li", "2d", 0, 0.5, 0.5], ["Li", "4g", 0, 0.3371, 0], ["Ir", "4h", 0, 0.1554, 0.5], ["O", "4i", 0.255, 0, 0.7606], ["O", "8j", 0.256, 0.1753, 0.2831]], "relaxed_in": "RPBE", "starting_structure": "a calculated one from the Open Quantum Materials Database"}, "notes_on_the_results": {"notes": ["Optical vibrations at Γ in cm⁻¹, each with the element that has the largest share of its kinetic energy: 41i (95% Li), 135 (47% Ir), 172 (94% Li), 198 (49% Li), 202 (95% Li), 206 (86% Ir), 211 (65% O), 231 (93% O), 238 (92% Ir), 270 (49% O), 284 (93% O), 293 (65% Li), 314 (87% Li), 316 (71% Li), 348 (83% Li), 353 (82% O), 367 (74% Li), 376 (95% Li), 395 (80% Li), 398 (100% O), 430 (73% Li), 440 (93% O), 455 (70% O), 460 (73% O), 478 (92% O), 489 (99% O), 494 (98% O), 495 (92% O), 505 (76% O), 521 (95% O), 543 (94% O), 601 (89% O), 634 (99% O). In a polar crystal these are the transverse frequencies.", "The lowest frequency is too near zero to tell whether the crystal would distort, since for such a vibration a real one under 54 cm⁻¹ can't be told from an imaginary one.", "By site, the lowest vibration's kinetic energy is 69% Li3 and 23% Li1.", "With an imaginary vibration, no element's frequency in step with its copies is given, nor the root mean square of all."], "on_the_method": {"caveats": ["The lowest frequency is too near zero to tell whether the crystal would distort, since for such a vibration a real one under 54 cm⁻¹ can't be told from an imaginary one."]}}, "run_times": {"this_calculation": ["Our DFT code, RPBE DFPT Γ-point phonons with their ground state (12 atoms, 384 k-points): 22 s on 16 vCPUs (AMD EPYC)."]}}